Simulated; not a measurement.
{"formula": "Mo3Rh2Pt2", "space_group": "P-1", "property": "optical response and colour of a metal", "method": {"name": "r²SCAN", "program": "dft", "known_error": "In our tests on 21 metals, its reflectance near 633 nm missed the measured one by 4 percentage points in the median, but by 19 to 28 in copper, TiN and AuAl₂, and in an earlier test by 38 in VN."}, "notes": ["The spectrum is that of independent particles, without local fields or spin–orbit coupling. The free electrons' damping isn't calculated, but taken as 0.1 eV. The transitions between bands are smeared by 0.1 eV, and their lifetimes, which would smooth peaks and dips, are left out.", "A reflectance is a flat surface's at normal incidence, and the colour is that of its mirror reflection in daylight. They and ε are means over polarisations. The film is free-standing and has that mean ε, and the sunlight is AM1.5G. The sphere is far smaller than the wavelength, and a value for a range is a mean over photon energy.", "The lowest plasmon is taken as the first energy at which ε₁ rises through zero with an ε₂ under 2, or under 5 if that zero is sharp. The strongest peak of energy loss can lie far higher. Over 8 eV ε₁ often grazes zero, so the plasmon can be many eV wide, and another zero could have counted. Its energy hasn't been tested against measurement."], "structure": {"cell": {"a": 4.733, "b": 4.772, "c": 4.826, "alpha": 99.72, "beta": 99.98, "gamma": 98.79}, "sites": [["Mo", "1a", 0, 0, 0], ["Mo", "2i", 0.4142, 0.7136, 0.8404], ["Rh", "2i", 0.2846, 0.1405, 0.5746], ["Pt", "2i", 0.1531, 0.5723, 0.279]], "relaxed_in": "r²SCAN", "starting_structure": "a calculated one from the Alexandria database"}, "values": {"unscreened_plasma_energy_of_free_electrons_eV": 4.56, "least_unscreened_plasma_energy_over_polarisations_eV": 3.8, "polarisation_of_plasmon_and_onset": "in the direction in which the crystal conducts best", "lowest_plasmon_eV": 12.51, "interband_onset_eV": null, "reflectance_percent": {"450 nm": 66, "550 nm": 67, "633 nm": 67, "650 nm": 68}, "permittivity_at_633_nm": {"ε1": -6.6, "ε2": 40}, "interband_ε2": {"0.5 eV": 150, "0.75 eV": 97, "1 eV": 69, "1.25 eV": 54, "1.5 eV": 50, "2 eV": 39, "3 eV": 29, "5 eV": 9.2}, "plasmonic_quality_−ε1/ε2_at_633_nm": 0.17, "colour_CIELAB": {"L*": 85, "a*": 0, "b*": 0, "C*": 1}, "sunlight_absorbed_by_an_opaque_piece_percent": 30, "daylight_through_a_10_nm_film_percent": 10, "width_of_hyperbolic_range_eV": 0.0, "absorption_of_a_small_sphere_in_water_um2_per_um3": {"400 to 700 nm": 7.5, "700 to 1350 nm": 2.6}, "mean_interband_ε2_from_800_to_2500_nm": 78}, "ground_state": {"method": "r²SCAN", "program": "dft", "energy_above_hull_meV_per_atom": 90, "magnetic_order": "none"}, "notes_on_the_results": {"notes": ["The free electrons' plasma energy is 4.56 eV (5.0 at 27° from b, 4.8 at 32° from a and 3.8 at 9° from c). The plasmon is given for light polarised in the direction in which the crystal conducts best. With the transitions between bands, the lowest plasmon lies at 12.51 eV, where that polarisation's ε₁ rises through zero and ε₂, with the free electrons' part, is 2.0.", "For light polarised in the direction in which the crystal conducts best, the ε₂ of the transitions between bands is already over 1 at 0.3 eV, the lowest energy that is looked at, so no onset is given. A clear window, in which it stays under 1 just above the plasmon, is looked for only where the plasmon lies under 5 eV.", "At 633 nm, by axis, ε is −19 + 42i at 19° from a, −8.2 + 39i at 29° from b and 6.8 + 40i nearly perpendicular to the ab plane. Depending on the polarisation, the reflectance runs from 62 to 73%, a contrast of 11 points.", "The absorption of a small sphere of it in water has no strong, clear peak between 0.5 and 5 eV, but rises to 45 μm² per μm³ by 5 eV. The sphere's plasmon needs ε₁ near −3.5 and a small ε₂.", "From 0.70 eV to 2.65 eV, ε₁ is negative for one polarisation and positive for another. But to count as hyperbolic it has to be larger in size than ε₂ in both, and no such range is 0.05 eV wide. Within that stretch it comes nearest at 1.44 eV, where ε is −15 + 54i at 9° from a and 11 + 47i at 8° from c."]}, "run_times": {"this_property": ["r²SCAN single point with independent-particle optics (7 atoms, 672 k-points, 336-point k-mesh for the optics, 125 bands, k·p interpolation between the k-points): 86 s on 16 vCPUs (AMD EPYC)."]}}